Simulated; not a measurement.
{"formula": "In3Ta3O6(BO3)2", "space_group": "P-62m", "property": "band gap under pressure", "method": {"name": "r²SCAN, from cells of slightly less and more volume with the shape and atoms relaxed, at 0 K", "program": "dft", "known_error": "In our tests of r²SCAN on nine mostly stiff crystals without moments, the gap's dE/d ln V was on average 1.0 eV from the measured one and its dE/dP 7 meV per GPa, though a soft crystal's error per GPa can be many times that."}, "notes": ["The slopes leave out spin–orbit coupling, which can change them.", "The remaining notes are on the crystal's structure and ground state.", "The gap in r²SCAN is typically 20 to 30% too narrow, by our tests."], "caution": "Some of these results are doubtful; see the notes after them.", "structure": {"cell": {"a": 8.85, "c": 3.94}, "sites": [["In", "3f", 0.393, 0, 0], ["Ta", "3g", 0.7522, 0, 0.5], ["B", "2d", "1/3", "2/3", 0.5], ["O", "3f", 0.7414, 0, 0], ["O", "3g", 0.1772, 0, 0.5], ["O", "6k", 0.1917, 0.6909, 0.5]], "relaxed_in": "r²SCAN", "starting_structure": "a calculated one from the Open Quantum Materials Database"}, "values": {"gap_slope_with_pressure_meV_per_GPa": null, "gap_slope_with_log_volume_eV": null, "least_direct_gap_slope_with_log_volume_eV": null, "hydrostatic_bulk_modulus_GPa": 173}, "ground_state": {"method": "r²SCAN", "program": "dft", "energy_above_hull_meV_per_atom": 117, "band_gap_eV": 1.63, "band_gap_with_spin_orbit_eV": 1.6, "magnetic_order": "none"}, "notes_on_the_results": {"notes": ["With 2% less and more volume (steps of 0.02 in ln V), and the shape and atoms relaxed, the pressure changes by +3.61 and −3.33 GPa, which is a bulk modulus of 173 GPa. Each 1% of volume changes a by 0.30% and c by 0.40%.", "The r²SCAN gap changes by −50 meV when squeezed and by +40 meV when stretched. Those make no single slope. The squeezed side alone gives a dE/d ln V of 2.51 eV and the stretched side 1.98, and neither counts as a result.", "The least direct gap changes by −18 meV when squeezed and by +8 meV when stretched. Those make no single slope. The squeezed side alone gives a dE/d ln V of 0.90 eV and the stretched side 0.38, and neither counts as a result."]}, "run_times": {"this_property": ["r²SCAN relaxation in a fixed cell, 5 runs (20 atoms, 250 k-points): from 8 s (2 steps) to 20 s (7 steps) on 16 vCPUs (AMD EPYC), summing to 75 s.", "r²SCAN single point with band energies, 3 runs (20 atoms, 54 k-points, bands at 28 k-points): 15 to 29 s each on 4 vCPUs, summing to 60 s.", "Together these used 24 vCPU-minutes."]}}